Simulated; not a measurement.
{"formula": "SnSe", "space_group": "Pnma", "property": "relaxed structure and ground state", "method": {"name": "vdW-DF3-opt2", "program": "VASP 6.6.1", "in_general": "The crystal is relaxed with density functional theory in VASP, a plane-wave PAW code, using vdW-DF3-opt2, a nonlocal van der Waals functional, with spin. DFT starts from a learned potential's guess (PET-MAD or PET-OMat) where that lies near the starting structure, and from the starting structure too where the guess goes far. A few collinear magnetic orders are tried wherever a moment survives, and the relaxation keeps the starting symmetry unless such an order lowers it. All this is at 0 K, for perfectly ordered crystals, without zero-point energy, spin–orbit coupling or a Hubbard U. VASP gives the energies, forces and stresses, and our own optimiser moves the atoms and the cell, with the stress corrected for the finite cutoff."}, "values": {"volume_Å3_per_atom": 27.03, "density_g_per_cm3": 6.07, "formation_energy_eV_per_atom": -0.466, "band_gap_eV": 0.49, "least_direct_gap_eV": 0.68, "magnetic_order": "none"}, "structure": {"cell": {"a": 11.596, "b": 4.188, "c": 4.453}, "sites": [["Sn", "4c", 0.1188, 0.25, 0.1058], ["Se", "4c", 0.3563, 0.25, 0.0254]], "relaxed_in": "vdW-DF3-opt2", "starting_structure": "a calculated one from the Materials Project", "before_relaxation": {"space_group": "Pnma", "cell": {"a": 11.664, "b": 4.126, "c": 4.701}, "sites": [["Sn", "4c", 0.1188, 0.25, 0.1234], ["Se", "4c", 0.3514, 0.25, 0.0092]]}}, "notes_on_the_results": {"notes": ["Relaxed SnSe: space group Pnma, 8 atoms in the primitive cell, 27.03 Å³ per atom, 6.07 g/cm³", "Neighbours: Sn has 6 Se (3 at 2.78 to 2.82 and 3 at 3.34 to 3.46 Å) and 2 Sn at 3.59 Å [1 more Se at 4.14 Å]. Se has 6 Sn (3 at 2.78 to 2.82 and 3 at 3.34 to 3.46 Å).", "The strongest bonds, judged by their lengths, form layers, and the shortest contact between those is Sn–Se at 3.46 Å.", "Formation energy: −0.466 eV per atom, from white Sn (space group I4_1/amd; vdW-DF3-opt2 puts this form 13 meV per atom lower than grey Sn) and trigonal Se (space group P3_121).", "Magnetism: no moments survive from a start with parallel spins.", "Band gap (vdW-DF3-opt2): 0.49 eV, indirect, from a point near k = (0, 0, 0.36) to a point near k = (0, 0.33, 0). The least direct gap is 0.68 eV, at a point near k = (0, 0.33, 0). Here k is in the reciprocal axes of the conventional cell."]}, "run_times": {"this_calculation": ["VASP, vdW-DF3-opt2 single point (8 atoms, 24 k-points, spin-polarised, light settings): 27 s on 16 vCPUs (AMD EPYC).", "The learned potential PET-OMat, finite-difference Hessian to precondition DFT's relaxation, 2 runs (8 atoms): 12 to 13 s each on 4 vCPUs (AMD EPYC).", "VASP, vdW-DF3-opt2 relaxation, 2 runs (8 atoms): 2.4 min (48 k-points, 6 steps) and 2.6 min (100 k-points, 4 steps) on 16 vCPUs (AMD EPYC).", "VASP, vdW-DF3-opt2 single point with band energies (8 atoms, 100 k-points, bands at 165 k-points): 4.9 min on 16 vCPUs (AMD EPYC).", "Together these used 2.8 vCPU-hours."]}}